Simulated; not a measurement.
{"formula": "RbInAs2O7", "space_group": "P-1", "property": "band gap", "method": {"name": "HSE06, without phonons or spin–orbit coupling, but for the values that name the coupling", "program": "dft", "known_error": "In our tests on crystals other than halides to which it gave 4 to 6 eV, HSE06 missed 14 measured band gaps by 0.4 eV on average, nearly always too narrow, and 28 edges of absorption by as much, either way."}, "notes": ["HSE06's band edges were sought on its k-mesh, at points where the ground state's bands lie at or near their edges, and where its own levels pointed to a narrower gap. So a place that symmetry doesn't fix is usually taken from those bands, and is only rough.", "Coordinates of k are in the reciprocal axes of the conventional cell."], "values": {"band_gap_eV": 4.81, "gap_type": "indirect, but nearly direct", "valence_top_at": "near k = (0.37, 0.38, 0.25)", "conduction_bottom_at": "Γ", "least_direct_gap_eV": 4.83, "least_direct_gap_at": "Γ", "band_gap_with_spin_orbit_eV": 4.81}, "structure": {"cell": {"a": 7.874, "b": 8.701, "c": 10.54, "alpha": 88.76, "beta": 89.9, "gamma": 74.3}, "sites": [["Rb", "2i", 0.1613, 0.4586, 0.1805], ["Rb", "2i", 0.1906, 0.943, 0.3143], ["In", "2i", 0.2346, 0.2318, 0.6015], ["In", "2i", 0.2372, 0.7386, 0.9055], ["As", "2i", 0.127, 0.6687, 0.6016], ["As", "2i", 0.1556, 0.1489, 0.9263], ["As", "2i", 0.4305, 0.3267, 0.8592], ["As", "2i", 0.448, 0.7982, 0.6319], ["O", "2i", 0.0064, 0.2835, 0.0081], ["O", "2i", 0.0081, 0.7788, 0.4836], ["O", "2i", 0.0772, 0.7744, 0.7347], ["O", "2i", 0.1062, 0.1755, 0.7718], ["O", "2i", 0.107, 0.4846, 0.617], ["O", "2i", 0.1896, 0.9653, 0.9871], ["O", "2i", 0.2672, 0.4927, 0.8726], ["O", "2i", 0.3327, 0.9751, 0.574], ["O", "2i", 0.3424, 0.2591, 0.4178], ["O", "2i", 0.3485, 0.6584, 0.5647], ["O", "2i", 0.3608, 0.1878, 0.9556], ["O", "2i", 0.3752, 0.6635, 0.0849], ["O", "2i", 0.4529, 0.7683, 0.7898], ["O", "2i", 0.4547, 0.2533, 0.7121]], "relaxed_in": "r²SCAN", "starting_structure": "a calculated one from the Materials Project"}, "ground_state": {"method": "r²SCAN", "program": "dft", "energy_above_hull_meV_per_atom": 0, "band_gap_eV": 3.62, "magnetic_order": "none"}, "notes_on_the_results": {"notes": ["Spin–orbit coupling doesn't change the gap in r²SCAN on this structure, and so is taken not to change HSE06's."]}, "run_times": {"this_property": ["HSE06 single point with band energies (44 atoms, 8 k-points, bands at 5 k-points): 38 s on 32 vCPUs (AMD EPYC).", "r²SCAN+SOC single point with band energies (44 atoms, 18 k-points, with a search for the band edges over many further k-points): 55 s on 16 vCPUs (AMD EPYC).", "Together these used 35 vCPU-minutes.", "Of these, the runs added for a study of the band edges with spin–orbit coupling (methods run: r²SCAN+SOC) used 15 vCPU-minutes.", "A calculation may also rest on runs that weren't added for it."]}}